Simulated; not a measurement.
{"formula": "La6In2NF", "space_group": "Fm-3m", "property": "optical response and colour of a metal", "method": {"name": "r²SCAN+rVV10", "program": "dft", "known_error": "In our tests on 21 metals, its reflectance near 633 nm missed the measured one by 4 percentage points in the median, but by 19 to 28 in copper, TiN and AuAl₂, and in an earlier test by 38 in VN."}, "notes": ["The spectrum is that of independent particles, without local fields or spin–orbit coupling. The free electrons' damping isn't calculated, but taken as 0.1 eV. The transitions between bands are smeared by 0.1 eV, and their lifetimes, which would smooth peaks and dips, are left out.", "A reflectance is a flat surface's at normal incidence, and the colour is that of its mirror reflection in daylight. They and ε are means over polarisations. The film is free-standing and has that mean ε, and the sunlight is AM1.5G. The sphere is far smaller than the wavelength, and a value for a range is a mean over photon energy. The dip is the lowest clear local minimum from 390 to 750 nm, and its place is only rough.", "r²SCAN+rVV10 misplaces the f levels of La, so the transitions from or to them are unreliable.", "The lowest plasmon is taken as the first energy at which ε₁ rises through zero with an ε₂ under 2, or under 5 if that zero is sharp. The strongest peak of energy loss can lie far higher. Over 8 eV ε₁ often grazes zero, so the plasmon can be many eV wide, and another zero could have counted. Its energy hasn't been tested against measurement."], "structure": {"cell": {"a": 10.213}, "sites": [["La", "24e", 0.2428, 0, 0], ["In", "8c", 0.25, 0.25, 0.25], ["N", "4a", 0, 0, 0], ["F", "4b", 0.5, 0.5, 0.5]], "relaxed_in": "r²SCAN+rVV10", "starting_structure": "a calculated one from the Alexandria database"}, "values": {"unscreened_plasma_energy_of_free_electrons_eV": 3.05, "lowest_plasmon_eV": 8.24, "interband_onset_eV": null, "reflectance_percent": {"450 nm": 57, "550 nm": 55, "633 nm": 63, "650 nm": 63}, "permittivity_at_633_nm": {"ε1": -8.7, "ε2": 20}, "dip_in_reflectance": {"wavelength_nm": 540, "reflectance_percent": 55}, "interband_ε2": {"0.5 eV": 45, "0.75 eV": 29, "1 eV": 27, "1.25 eV": 24, "1.5 eV": 27, "2 eV": 18, "3 eV": 6.2, "5 eV": 6.6}, "plasmonic_quality_−ε1/ε2_at_633_nm": 0.44, "colour_CIELAB": {"L*": 81, "a*": 3, "b*": 2, "C*": 3}, "sunlight_absorbed_by_an_opaque_piece_percent": 42, "daylight_through_a_10_nm_film_percent": 28, "absorption_of_a_small_sphere_in_water_um2_per_um3": {"400 to 700 nm": 25, "700 to 1350 nm": 5.2}, "mean_interband_ε2_from_800_to_2500_nm": 29}, "ground_state": {"method": "r²SCAN+rVV10", "program": "dft", "energy_above_hull_meV_per_atom": 4, "magnetic_order": "none"}, "notes_on_the_results": {"notes": ["The mean ε₁ first rises through zero at 0.99 eV, but with an ε₂ of 28 that is too damped to count as a plasmon. The lowest zero that is sharp, or has little loss, is the plasmon at 8.24 eV.", "Up to 8 eV, the mean ε₂ of the transitions between bands has local peaks of 9.1 at 4.3 eV and 5.7 at 6.6 eV. It is already over 1 at 0.3 eV, the lowest energy that is looked at, so no onset is given. A clear window, in which it stays under 1 just above the plasmon, is looked for only where the plasmon lies under 5 eV.", "Between 0.5 and 5 eV, a small sphere of it in water absorbs with its most prominent peak at 3.52 eV, where its cross-section for each volume is 53 μm² per μm³ and ε is −0.57 + 5.6i. By 5 eV that cross-section has risen further, to 68. The sphere's plasmon needs ε₁ near −3.5 and a small ε₂."]}, "run_times": {"this_property": ["r²SCAN+rVV10 single point with independent-particle optics (10 atoms, 6×6×6 k-mesh, 200 bands, k·p interpolation between the k-points): 63 s on 4 vCPUs (AMD EPYC)."]}}